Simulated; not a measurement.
{"formula": "BaIn4F12", "space_group": "Im-3m", "property": "phonon spectrum", "method": {"name": "harmonic phonons by finite displacements in r²SCAN", "program": "Our DFT code for the forces and phonopy 4.13 for the interpolation, with our own scripts for the force constants and sums", "known_error": "In our tests of r²SCAN, 11 of 136 crystals with a measured structure had an imaginary mode, and in 7 crystals whose lowest mode was at 20i to 73i cm⁻¹, VASP's lay within 9 cm⁻¹ of it."}, "notes": ["The force constants are from frozen waves at 3 distinct wavevectors, on a superlattice that is at least 14 Å across.", "The electrons are smeared by 0.15 eV, which weakens any anomaly that comes from the Fermi surface.", "The zone's boundary is listed only where a wave doubles the cell.", "In a metal an imaginary mode can depend on the functional: in our test on a compound without moments, one of about 70i cm⁻¹ in r²SCAN was a real 75 in PBEsol.", "The k-points can move a metal's low modes far: in our tests a denser mesh raised one by half in one metal, and made a large imaginary one real in another.", "The dispersion's lines are in the reciprocal axes of the conventional cell, and run from Γ up to the wave that doubles the primitive cell. A point with * is interpolated, which is least sure for the lowest branches, and can make a real mode imaginary.", "A negative frequency is an imaginary one."], "caution": "Some of these results are doubtful; see the notes after them.", "structure": {"cell": {"a": 8.636}, "sites": [["Ba", "2a", 0, 0, 0], ["In", "8c", 0.25, 0.25, 0.25], ["F", "24h", 0, 0.2329, 0.2329]], "relaxed_in": "r²SCAN", "starting_structure": "a calculated one from the Alexandria database"}, "values": {"has_imaginary_modes": true, "most_imaginary_frequency_cm-1": -207, "most_imaginary_at": "Γ", "highest_frequency_cm-1": 414, "optical_frequencies_at_gamma_cm-1": [-207, -207, -207, 24, 54, 54, 87, 87, 87, 92, 92, 102, 102, 102, 113, 137, 137, 137, 145, 145, 145, 163, 163, 163, 165, 165, 165, 177, 177, 177, 194, 194, 194, 206, 206, 241, 241, 241, 254, 361, 361, 361, 363, 363, 386, 386, 386, 414], "frequencies_at_zone_boundary_cm-1": {"N": [-18, 31, 51, 52, 61, 62, 78, 84, 85, 91, 96, 101, 108, 116, 119, 124, 126, 128, 134, 136, 142, 144, 145, 151, 159, 164, 166, 172, 175, 179, 184, 185, 193, 197, 198, 203, 206, 218, 224, 237, 273, 294, 317, 358, 358, 361, 361, 362, 372, 395, 395], "H": [24, 24, 24, 68, 68, 68, 73, 79, 79, 79, 98, 98, 98, 126, 126, 126, 129, 129, 134, 141, 141, 141, 145, 145, 145, 162, 162, 162, 169, 169, 177, 203, 203, 203, 207, 207, 207, 220, 220, 270, 270, 270, 300, 360, 360, 366, 366, 366, 401, 401, 401]}, "dispersion_cm-1": {"(ζ, 0, 0)": {"ζ = 0": [-207, -207, -207, 0, 0, 0, 24, 54, 54, 87, 87, 87, 92, 92, 102, 102, 102, 113, 137, 137, 137, 145, 145, 145, 163, 163, 163, 165, 165, 165, 177, 177, 177, 194, 194, 194, 206, 206, 241, 241, 241, 254, 361, 361, 361, 363, 363, 386, 386, 386, 414], "ζ = 1/2*": [-86, -25, -25, 41, 47, 61, 61, 81, 82, 87, 87, 94, 100, 100, 103, 114, 116, 129, 129, 139, 145, 145, 147, 150, 156, 156, 167, 171, 171, 181, 184, 184, 185, 187, 200, 215, 216, 216, 219, 227, 227, 279, 340, 355, 360, 360, 363, 370, 390, 390, 406], "ζ = 1": [24, 24, 24, 68, 68, 68, 73, 79, 79, 79, 98, 98, 98, 126, 126, 126, 129, 129, 134, 141, 141, 141, 145, 145, 145, 162, 162, 162, 169, 169, 177, 203, 203, 203, 207, 207, 207, 220, 220, 270, 270, 270, 300, 360, 360, 366, 366, 366, 401, 401, 401]}, "(ζ, ζ, 0)": {"ζ = 0": [-207, -207, -207, 0, 0, 0, 24, 54, 54, 87, 87, 87, 92, 92, 102, 102, 102, 113, 137, 137, 137, 145, 145, 145, 163, 163, 163, 165, 165, 165, 177, 177, 177, 194, 194, 194, 206, 206, 241, 241, 241, 254, 361, 361, 361, 363, 363, 386, 386, 386, 414], "ζ = 1/4*": [-139, -111, -102, 35, 38, 44, 60, 70, 84, 88, 88, 89, 95, 96, 97, 104, 107, 127, 132, 136, 136, 144, 145, 145, 161, 163, 167, 172, 174, 176, 181, 183, 184, 186, 192, 196, 203, 208, 223, 229, 238, 267, 358, 359, 359, 365, 366, 371, 379, 388, 409], "ζ = 1/2": [-18, 31, 51, 52, 61, 62, 78, 84, 85, 91, 96, 101, 108, 116, 119, 124, 126, 128, 134, 136, 142, 144, 145, 151, 159, 164, 166, 172, 175, 179, 184, 185, 193, 197, 198, 203, 206, 218, 224, 237, 273, 294, 317, 358, 358, 361, 361, 362, 372, 395, 395]}, "(ζ, ζ, ζ)": {"ζ = 0": [-207, -207, -207, 0, 0, 0, 24, 54, 54, 87, 87, 87, 92, 92, 102, 102, 102, 113, 137, 137, 137, 145, 145, 145, 163, 163, 163, 165, 165, 165, 177, 177, 177, 194, 194, 194, 206, 206, 241, 241, 241, 254, 361, 361, 361, 363, 363, 386, 386, 386, 414], "ζ = 1/2*": [51, 74, 74, 74, 81, 81, 81, 82, 82, 82, 105, 105, 112, 112, 112, 135, 135, 135, 139, 139, 139, 142, 142, 160, 164, 164, 164, 173, 173, 173, 179, 179, 179, 193, 193, 214, 214, 214, 270, 280, 280, 280, 308, 352, 352, 352, 364, 364, 383, 383, 383], "ζ = 1": [24, 24, 24, 68, 68, 68, 73, 79, 79, 79, 98, 98, 98, 126, 126, 126, 129, 129, 134, 141, 141, 141, 145, 145, 145, 162, 162, 162, 169, 169, 177, 203, 203, 203, 207, 207, 207, 220, 220, 270, 270, 270, 300, 360, 360, 366, 366, 366, 401, 401, 401]}}, "density_of_states": {"bin_width_cm-1": 25, "percent_of_modes": [0, 4, 7, 11, 9, 14, 10, 12, 7, 3, 2, 2, 1, 1, 10, 5, 1], "percent_imaginary": 2.0}, "mean_frequency_cm-1": null, "zero_point_energy_meV_per_atom": null, "vibrational_entropy_J_per_K_mol_atoms": null, "isochoric_heat_capacity_J_per_K_mol_atoms": null}, "ground_state": {"method": "r²SCAN", "program": "our DFT code", "energy_above_hull_meV_per_atom": 141, "magnetic_order": "none"}, "notes_on_the_results": {"notes": ["The imaginary modes weren't calculated again with more k-points, although too few can make one where the bands are steep.", "There are imaginary modes at 2 of the 3 wavevectors that were calculated. The lowest calculated mode is 207i cm⁻¹ at Γ. It has 100% of its kinetic energy on F. F moves furthest. So the crystal, as calculated, would distort at 0 K, unless zero-point motion prevents it. Heat can make such a structure stable, which harmonic phonons can't show.", "The sums over the modes don't count as values, since they need every mode to be real. With every imaginary mode, which is 2.0% of all, taken as a real one of the same size, the sums over the zone give a mean frequency of 182 cm⁻¹, a zero-point energy of 33.9 meV per atom, and at 298 K an entropy of 33.4 and a heat capacity of 23.0 J/(K·mol of atoms).", "It's calculated as a metal, without LO–TO splitting, so if the real crystal has a gap, the top of each band of modes may be too low.", "The remaining notes are on the crystal's structure and ground state.", "The crystal's relaxation began in space group Im-3 with 17 atoms in the primitive cell, and ended within 0.03 Å of the higher symmetry of space group Im-3m.", "The ground state's Fermi level lies about 2.1 eV above a gap of about 3.9 eV, with 2 electrons between them for every 17 atoms.", "In our runs, under 1% of the halogen-rich crystals that began from a measured structure were metals without moments. So the real crystal may distort, split its valences or take moments, and have a gap, though HSE06 seldom opened one in such a metal's own structure."]}, "run_times": {"this_property": ["Our DFT code, r²SCAN single point (17 atoms, 6×6×6 k-mesh): 27 s on 4 vCPUs (Intel Xeon).", "Our DFT code, r²SCAN single point, 14 runs: from 32 s (17 atoms, 6×6×6 k-mesh) to 2.2 min (34 atoms, 108 k-points) on 16 vCPUs, summing to 15 min.", "phonopy, phonon spectrum and thermal properties from given force constants (17 atoms): 2 s on 4 vCPUs (Intel Xeon).", "phonopy, phonon density of states from given force constants (17 atoms): 1 s on 4 vCPUs (Intel Xeon).", "phonopy, phonon dispersion from given force constants (17 atoms): 2 s on 4 vCPUs (AMD EPYC).", "Together these used 4.2 vCPU-hours."]}}